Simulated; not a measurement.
{"formula": "CaMoO4", "space_group": "I4_1/a", "property": "relaxed structure and ground state", "method": {"name": "revPBE", "program": "dft", "in_general": "The crystal is relaxed with density functional theory in a plane-wave PAW code, using revPBE, a GGA functional, with spin. DFT starts from a learned potential's guess (PET-MAD or PET-OMat) where that lies near the starting structure, and from the starting structure too where the guess goes far. A few collinear magnetic orders are tried wherever a moment survives, and the relaxation keeps the starting symmetry unless such an order lowers it. All this is at 0 K, for perfectly ordered crystals, without zero-point energy, spin–orbit coupling, a Hubbard U or long-range dispersion forces."}, "values": {"volume_Å3_per_atom": 14.01, "density_g_per_cm3": 3.95, "formation_energy_eV_per_atom": -2.416, "band_gap_eV": 3.44, "least_direct_gap_eV": 3.44, "magnetic_order": "none"}, "structure": {"origin_choice": 2, "cell": {"a": 5.343, "c": 11.781}, "sites": [["Ca", "4a", 0, 0.25, 0.125], ["Mo", "4b", 0, 0.25, 0.625], ["O", "16f", 0.1417, 0.0067, 0.7074]], "relaxed_in": "revPBE", "starting_structure": "a measured one from the Crystallography Open Database", "before_relaxation": {"space_group": "I4_1/a", "origin_choice": 2, "cell": {"a": 5.224, "c": 11.428}, "sites": [["Ca", "4a", 0, 0.25, 0.125], ["Mo", "4b", 0, 0.25, 0.625], ["O", "16f", 0.1481, 0.0066, 0.7094]]}}, "measured": ["Measured at 298 K: a = 5.224 Å and c = 11.428 Å (Murai et al., Journal of Mineralogical and Petrological Sciences, 2023; COD 1570754). The relaxed volume is 7.8% larger. In the measured cell, the relaxed fractional coordinates put every atom within 0.05 Å of its measured place."], "notes_on_the_results": {"notes": ["Relaxed CaMoO₄: space group I4_1/a, 12 atoms in the primitive cell, 14.01 Å³ per atom, 3.95 g/cm³", "Neighbours: Ca has 8 O (4 at 2.52 and 4 at 2.55 Å) [CaO₈ triangular dodecahedron]. Mo has 4 O at 1.79 Å [MoO₄ tetrahedron, angles 107 to 114°]. O has 1 Mo at 1.79 Å and 2 Ca at 2.52 and 2.55 Å. The shortest Ca–Mo distance is 3.78 Å, Ca–Ca 3.98 Å and Mo–Mo 3.98 Å.", "Formation energy: −2.416 eV per atom, from fcc Ca (space group Fm-3m), bcc Mo (space group Im-3m) and O₂ molecules.", "Magnetism: no moments survive from a start with parallel spins.", "Band gap (revPBE): 3.44 eV, direct, at Γ."]}, "run_times": {"this_calculation": ["revPBE single point, 2 runs (12 atoms): 4 s (245 k-points) and 7 s (75 k-points, spin-polarised) on 4 vCPUs (Intel Xeon).", "revPBE relaxation (12 atoms, 75 k-points, 6 steps): 17 s on 4 vCPUs (Intel Xeon).", "revPBE single point with band energies, 2 runs (12 atoms, 75 k-points): 3 s (bands at 3 k-points) and 8 s (bands at 80 k-points) on 4 vCPUs (Intel Xeon).", "Together these used 2.6 vCPU-minutes."]}}